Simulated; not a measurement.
{"formula": "Ba8Ag3Au2", "space_group": "Cmmm", "property": "orbital make-up of the electronic states", "method": {"name": "r²SCAN, with Löwdin's projections of the states", "program": "our DFT code", "known_error": "In our tests on 61 crystals, our DFT code and VASP agreed within 0.05 eV on a centre and 1 point on a share nine times in ten, but another choice of orbitals often changes a share by 10 to 60% of itself, and typically moves a centre by 0.1 eV, or by 0.3 for an early metal's d and 0.7 for a metal's p."}, "notes": ["Our DFT code projects the states on free atoms' orbitals, made orthogonal by Löwdin's method, and our own script averages over energy, so counts and shares are approximate.", "The values leave out spin–orbit coupling."], "caution": "Some of these results are doubtful; see the notes after them.", "values": {"filled_shells": null, "shares_at_the_fermi_level_percent": null}, "structure": {"cell": {"a": 11.433, "b": 16.049, "c": 5.685}, "sites": [["Ba", "4i", 0, 0.1287, 0], ["Ba", "4i", 0, 0.3739, 0], ["Ba", "8q", 0.2464, 0.3723, 0.5], ["Ag", "2c", 0.5, 0, 0.5], ["Ag", "4g", 0.2496, 0, 0], ["Au", "4j", 0, 0.2471, 0.5]], "relaxed_in": "r²SCAN", "starting_structure": "a calculated one from the Alexandria database"}, "ground_state": {"method": "r²SCAN", "program": "our DFT code", "energy_above_hull_meV_per_atom": 48, "magnetic_order": "ferromagnetic", "kind_of_order_is_decided_in_this_method": false}, "notes_on_the_results": {"notes": ["A run for this analysis departs from the ground state's: a moment differs by 0.48 μB. So one of the two isn't converged, or they are in different states. For that reason its figures, which follow, don't count as the crystal's values. Filled states per atom, of the shells that this analysis covers, with their centre, and in brackets their mean energies around the 10% and the 90% mark: Ba 5p, 6.0 electrons at −14.64 eV (−14.96 to −14.32); Ag 4d, 9.9 electrons at −5.01 eV (−5.11 to −4.79); Au 5d, 9.8 electrons at −4.70 eV (−4.80 to −4.63). Energies are from the Fermi level, and states are counted down to −12 eV, or −17 for Ba 5p. A shell may have gaps between its marks, and a little weight in a distant band can pull either one far out.", "A run for this analysis departs from the ground state's: a moment differs by 0.48 μB. So one of the two isn't converged, or they are in different states. For that reason its figures, which follow, don't count as the crystal's values. States at the Fermi level, per eV and per atom of each element: Ba 5d 1.089, Ag 4d 0.027 and Au 5d 0.036. So the states there are 73% Ba 5d, 1% Ag 4d, 1% Au 5d and 26% in other orbitals. The d shell of Ba is wide enough to take in part of its neighbours' states, so its share can be too high. All the states, of both spins, per eV and atom: 0.916 at the Fermi level. Below it they average 0.810 over 0.3 eV and 0.565 over 1.5 eV, and above it 1.256 and 1.232. Within 1.5 eV of the Fermi level, and averaged over about 0.1 eV, that density is highest (1.65) at +1.00 eV, and stays above half of that from −0.13 to +1.48 eV. Unaveraged, it is under 0.002, as in a gap or a very light band, from about −2.18 to −1.43 eV.", "The remaining notes are on the crystal's structure and ground state.", "The magnetic order is undecided, since no order with opposed spins was tried. DFT often gives a metal weak moments that the real one lacks, so this one's may not be real."]}, "run_times": {"this_property": ["Our DFT code, r²SCAN single point with density of states, 8 runs (13 atoms, 588-point k-mesh for the density of states, spin-polarised): from 1.8 min (96 k-points) to 6.9 min (360 k-points) on 16 vCPUs, summing to 36 min.", "Of these, the runs added for the analysis of the shells (methods run: r²SCAN) used 4.6 vCPU-hours.", "Of these, the runs added for the analysis of the Fermi level (methods run: r²SCAN) used 5.0 vCPU-hours.", "A calculation may also rest on runs that weren't added for it."]}}